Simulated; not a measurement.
{"formula": "LaFeNiAs2", "space_group": "I-4m2", "property": "Bader charges", "method": {"name": "r²SCAN, with Bader's analysis of the density", "program": "our DFT code", "known_error": "In our tests on over 100 crystals, our DFT code's and VASP's mean charges of an element differed by 0.01 e in the median, and by about 0.3 e at most, in perchlorates, where our DFT code's match a calculation with all the electrons."}, "notes": ["A Bader charge is not an oxidation state: in a salt it's usually smaller, and in an alloy it also counts how the atoms share the space.", "Our own script averages the atoms' charges, and gives any maximum of the density on a bond between two like atoms of a non-metal or metalloid to those atoms.", "Electrons between the atoms, as in an electride, count as an atom's unless the density has a maximum there.", "The remaining notes are on the crystal's structure and ground state.", "r²SCAN puts the magnetic metals Cr, Fe and Co too low in energy beside many of their compounds, so one that has been made can seem unstable, most of all where that element is among its competing phases.", "r²SCAN can give a metal moments that are too large, or that the real one lacks, and can choose the wrong order."], "values": {"mean_charges_e": {"La": 1.55, "Fe": 0.44, "Ni": -0.07, "As": -0.96}, "mean_basin_volumes_Å3": {"La": 22.1, "Fe": 12.3, "Ni": 13.2, "As": 21.7}}, "structure": {"cell": {"a": 4.012, "c": 11.307}, "sites": [["La", "2a", 0, 0, 0], ["Fe", "2c", 0, 0.5, 0.25], ["Ni", "2d", 0, 0.5, 0.75], ["As", "4e", 0, 0, 0.361]], "relaxed_in": "r²SCAN", "starting_structure": "a calculated one from the Alexandria database"}, "ground_state": {"method": "r²SCAN", "program": "our DFT code", "energy_above_hull_meV_per_atom": 46, "magnetic_order": "antiferromagnetic"}, "repeats": [{"of": "Bader's analysis", "report": ["The program critic2 divided VASP's r²SCAN density of our DFT code's structure among the atoms by Bader's method.", "Bader charges, in e, as each element's mean: La +1.55, Fe +0.43, Ni −0.08 and As −0.95."]}], "run_times": {"this_property": ["Our DFT code, r²SCAN single point with Bader charges (10 atoms, 560 k-points, spin-polarised): 67 s on 16 vCPUs (AMD EPYC)."]}}